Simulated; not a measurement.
{"formula": "CaMg3SiN4", "space_group": "I4_1/a", "property": "point defect", "of": {"defect": "Mg vacancy", "site": ["Mg", "16f", 0.0155, 0.0886, 0.0605]}, "method": {"name": "HSE06 supercell at one k-point, with the atoms held where r²SCAN left them after a search in PBEsol, and corrected for its size", "program": "VASP 6.6.1, with our DFT code for the band gap and the permittivities, and pydefect 0.10.1 for the correction", "known_error": "This sort of defect wasn't checked systematically, but donors' levels deeper than 0.1 eV were 0.3 eV from measured ones on average, and anion vacancies' 0.5 eV; it binds localised holes less deeply than our study in r²SCAN, by up to 2 eV in the widest gaps."}, "notes": ["At a charge of 0 or above, the vacancy's holes can bond the anions around it in many ways. So further starting structures brought those anions together, or moved one towards the empty site. The most promising new structures, if any, were also relaxed in r²SCAN, and count where it finds them clearly lower. A still lower one isn't ruled out.", "Only the nearest neighbours are listed, so longer bonds may be left out.", "The remaining notes are on the crystal's structure and ground state.", "The gap in r²SCAN is typically 20 to 30% too narrow, by our tests."], "caution": "Some of these results are doubtful; see the notes after them.", "structure": {"origin_choice": 2, "cell": {"a": 11.376, "c": 13.413}, "sites": [["Ca", "16f", 0.2255, 0.0148, 0.4037], ["Mg", "16f", 0.0067, 0.3841, 0.3221], ["Mg", "16f", 0.0155, 0.0886, 0.0605], ["Mg", "16f", 0.0294, 0.094, 0.5612], ["Si", "16f", 0.0399, 0.0693, 0.8032], ["N", "16f", 0.0398, 0.3992, 0.9137], ["N", "16f", 0.0539, 0.4289, 0.699], ["N", "16f", 0.0877, 0.4226, 0.1843], ["N", "16f", 0.0992, 0.42, 0.4537]], "relaxed_in": "r²SCAN", "starting_structure": "a measured one from the Crystallography Open Database"}, "values": {"host_band_gap_eV": 3.7, "stable_charges": [4, 3, 2, -1, -2], "further_charges_may_be_stable": true, "transition_levels": [{"charges": "+4/+3", "above_valence_band_eV": 0.44, "below_conduction_band_eV": 3.26}, {"charges": "+3/+2", "above_valence_band_eV": 0.52, "below_conduction_band_eV": 3.18}, {"charges": "+2/-1", "above_valence_band_eV": 0.84, "below_conduction_band_eV": 2.86}, {"charges": "-1/-2", "above_valence_band_eV": 1.25, "below_conduction_band_eV": 2.45}]}, "ground_state": {"method": "r²SCAN", "program": "our DFT code", "energy_above_hull_meV_per_atom": 0, "magnetic_order": "none"}, "notes_on_the_results": {"notes": ["Charges from +4 to −2 were calculated, in a supercell of 72 atoms whose images lie 10.5 Å apart. There, at one mean-value k-point, away from Γ, VASP relaxed 42 defect structures with PBEsol, and then, with r²SCAN, the best at each charge that the defect held. A relaxation stops, often at its first step in the second functional, once it is predicted to gain under 4 meV more in the first or 8 meV in the second, and that gain is counted. One that runs out of steps may have up to 50 meV left. The size correction (after Kumagai and Oba) uses a static permittivity of 12.6 to 15.0 by axis. Of three sites it is on the one that is lowest at a charge of −2, by 0.55 and 0.64 eV in PBEsol. Its other charges were started only there, and on another site its levels may differ.", "VASP then ran HSE06 on eight of the defect's structures and on the perfect cell, with the atoms held. Those are the states that were stable in r²SCAN or might become so, and the hybrid hasn't tested any other charge. The valence-band top is the perfect cell's highest level, moved by r²SCAN's step from its k-point to the true top, and the gap of 3.7 eV is HSE06's by our DFT code.", "As the Fermi level rises through the gap, the defect's charge goes from +4 to +3, then +2, then −1, then −2. (+4/+3) lies 0.44 eV above the valence-band top and 3.26 eV below the conduction-band bottom. (+3/+2) lies 0.52 eV above the valence-band top and 3.18 eV below the conduction-band bottom. (+2/−1) lies 0.84 eV above the valence-band top and 2.86 eV below the conduction-band bottom. It takes more than one electron at once (negative U), and there the charge +1 lies 0.00 eV higher and 0 lies 0.29 eV higher. (−1/−2) lies 1.25 eV above the valence-band top and 2.45 eV below the conduction-band bottom.", "Counting from the valence-band top, the study from r²SCAN's energies, in the same gap, has (+4/+3) at 0.31 eV; (+3/+2) at 0.63 eV; (+2/−1) unsettled at 0.79 eV; (−1/−2) at 1.43 eV. That study's energy at a charge of −1 isn't plain r²SCAN's, whose self-interaction tends to spread a carrier. The trapped hole's energy is taken from its orbital, as calculated in the same structure without that carrier.", "At a charge of −2, its 4 nearest N (at first 1.97 to 2.20 Å away) move by up to 0.3 Å outwards. At a charge of −1, with one unpaired electron and 63% of the atoms' spin on one N, its 4 nearest N (at first 1.97 to 2.20 Å away) move by up to 0.2 Å outwards. At a charge of +2, one N atom nearby moves 2.1 Å, into the empty site, and then has 1 N at 1.28 Å. At a charge of +3, with one unpaired electron and 82% of the atoms' spin on two N, one N atom nearby moves 1.9 Å, and then has 1 N at 1.20 Å. At a charge of +4, one N atom nearby moves 1.7 Å, into the empty site, and then has 2 N at 1.30 to 1.38 Å, while one other N atom moves 1.6 Å towards the site.", "At a charge of +4, HSE06 leaves a force of 1.9 eV/Å, net of any in the perfect cell, on an atom, so that state might gain up to some tenths of an eV by relaxing. With self-interaction taken out, the study in r²SCAN traps a hole 1.43 eV from the valence-band top, at a charge of −1. Methods can differ by half an eV or more on such a carrier, even on one structure.", "The study in r²SCAN has these doubts, which the hybrid hasn't tested. With the Fermi level at the valence-band top, Si on Mg's site and a distant vacancy of Si together cost 2.1 eV less, so there this vacancy may turn into such a pair.", "The charge +3 is stable by only 0.04 eV, which is within this method's error, so it may not be stable at all. In the study in r²SCAN, the last hole at a charge of +4 is bound hardly more deeply, if at all, than one that traps itself in the perfect crystal, which gains 0.24 eV with its self-interaction avoided. So it may belong or pass to the host, and that charge may not be stable. HSE06 often makes so wide a gap too narrow, by a few tenths of an eV or, in the widest, by over 2 eV, so levels may lie further from one edge or both than is given, and one just inside the true gap may be missed."]}, "run_times": {"this_property": ["Our DFT code, r²SCAN single point (72 atoms, 16 k-points): 9 s on 16 vCPUs (AMD EPYC).", "Our DFT code, HSE06 single point with band energies (72 atoms, 2×2×2 k-mesh, bands at 1 k-point): 2.9 min on 32 vCPUs (AMD EPYC).", "Our DFT code, r²SCAN single point with band energies (72 atoms, 3×3×3 k-mesh, bands at 4 k-points): 15 s on 16 vCPUs (AMD EPYC).", "Our DFT code, r²SCAN DFPT Γ-point phonons, permittivity and Born charges with their ground state (72 atoms, 16 k-points, further k-points of its own for the field's response): 6.1 min on 16 vCPUs (AMD EPYC).", "pydefect, finite-size charge corrections, 51 runs: 2 to 4 s each on 4 vCPUs, summing to 1.9 min.", "Its runs, timed or not, include those on the perfect crystal, and the semilocal search for the defect's structures."]}}